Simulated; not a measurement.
{"formula": "Ca2MgSi2", "space_group": "P4/mbm", "property": "electric field gradients and quadrupole couplings", "method": {"name": "r²SCAN", "program": "dft", "known_error": "These runs use the DFT code's usual PAW data, as the ground state did."}, "notes": ["The gradients are for atoms at rest. Vzz is the tensor's principal value of largest size. A coupling is the size of eQVzz/h, for the isotope's tabulated quadrupole moment Q (Stone, IAEA, INDC(NDS)-0833, 2021).", "The gradients are those of the magnetic state, whose order, uneven filling of the orbitals or slight distortion can give a site a gradient or an asymmetry that the structure's symmetry forbids. Where it makes a site's atoms differ, the largest is given. An NQR line leaves out the hyperfine field of that order, which would split it."], "caution": "Some of these results are doubtful; see the notes after them.", "structure": {"cell": {"a": 7.238, "c": 4.483}, "sites": [["Ca", "4g", 0.1745, 0.6745, 0], ["Mg", "2b", 0, 0, 0.5], ["Si", "4h", 0.3835, 0.8835, 0.5]], "relaxed_in": "r²SCAN", "starting_structure": "a calculated one from the Alexandria database"}, "values": {"sites": {"Ca": {"Vzz_1e21_V_per_m2": 1.7, "asymmetry": 0.22, "isotope": "43Ca", "quadrupole_coupling_size_MHz": 1.68, "highest_NQR_line_MHz": 0.358}, "Mg": {"Vzz_1e21_V_per_m2": 1.45, "asymmetry": 0.0, "Vzz_axis": "along c", "isotope": "25Mg", "quadrupole_coupling_size_MHz": 6.97, "highest_NQR_line_MHz": 2.09}, "Si": {"Vzz_1e21_V_per_m2": -2.28, "asymmetry": 0.22}}}, "ground_state": {"method": "r²SCAN", "program": "dft", "energy_above_hull_meV_per_atom": 87, "magnetic_order": "ferromagnetic"}, "notes_on_the_results": {"notes": ["At Ca and Si, a coarser mesh of k-points may change the gradient by up to a quarter, or by 0.04 × 10²¹ V/m² where it is small.", "The remaining notes are on the crystal's structure and ground state.", "DFT often gives a metal weak moments that the real one lacks, so this one's may not be real."]}, "run_times": {"this_property": ["r²SCAN single point with electric field gradients (10 atoms, 1,664 k-points, spin-polarised): 1.9 min on 4 vCPUs (Intel Xeon).", "r²SCAN single point with electric field gradients on a coarser k-mesh as a check (10 atoms, 784 k-points, spin-polarised): 78 s on 4 vCPUs (Intel Xeon).", "Together these used 13 vCPU-minutes."]}}